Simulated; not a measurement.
{"formula": "CaLaAsS", "space_group": "R3m", "property": "band gap", "method": {"name": "HSE06, without phonons or spin–orbit coupling, but for the values that name the coupling", "program": "dft", "known_error": "In our tests on 150 semiconductors to which it gave 1 to 4 eV, HSE06 missed the measured gap by 0.3 eV on average, and was up to about 1 eV too narrow in ionic ones."}, "notes": ["In our tests on 16 gaps under 4 eV, HSE06 with the coupling was 0.2 eV narrower than measured on average, and it can be 1 eV narrower in an ionic crystal.", "Coordinates of k are in the reciprocal axes of the conventional cell."], "values": {"band_gap_eV": 1.17, "gap_type": "indirect", "valence_top_at": "Γ", "conduction_bottom_at": "zone-boundary point k = (0, 0.5, 1)", "least_direct_gap_eV": 1.63, "least_direct_gap_at": "zone-boundary point k = (0, 0.5, 1)", "band_gap_with_spin_orbit_eV": 1.1}, "structure": {"cell": {"a": 4.251, "c": 20.374}, "sites": [["Ca", "3a", 0, 0, 0], ["La", "3a", 0, 0, 0.4983], ["As", "3a", 0, 0, 0.7497], ["S", "3a", 0, 0, 0.2511]], "relaxed_in": "r²SCAN+rVV10", "starting_structure": "a calculated one from the Alexandria database"}, "ground_state": {"method": "r²SCAN+rVV10", "program": "dft", "energy_above_hull_meV_per_atom": 94, "band_gap_eV": 0.9, "magnetic_order": "none"}, "notes_on_the_results": {"notes": ["The gap with spin–orbit coupling is HSE06's, less the 0.07 eV that the coupling takes from the gap in r²SCAN on this structure."]}, "run_times": {"this_property": ["HSE06 single point with band energies (4 atoms, 196 k-points, bands at 2 k-points): 20 s on 16 vCPUs (AMD EPYC).", "r²SCAN single point, 2 runs (4 atoms): 6 s (108 k-points) and 9 s (392 k-points) on 4 vCPUs (AMD EPYC).", "r²SCAN single point with band energies, 3 runs (4 atoms, 242 k-points): from 8 s (bands at 21 k-points) to 15 s (bands at 150 k-points) on 4 vCPUs (AMD EPYC), summing to 31 s.", "r²SCAN+SOC single point with band energies (4 atoms, 196 k-points, with a search for the band edges over many further k-points): 11 s on 16 vCPUs (AMD EPYC).", "Together these used 11 vCPU-minutes.", "Of these, the runs added for a study of the band edges with spin–orbit coupling (methods run: r²SCAN, r²SCAN+SOC) used 6.0 vCPU-minutes.", "A calculation may also rest on runs that weren't added for it."]}}